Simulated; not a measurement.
{"material": "amorphous Ti₂₃La₆Te₇₁ oxide", "family": "optical oxide films and glasses", "design": {"base": "Te", "second": "Ti", "second_percent": 23, "third": "La", "third_percent": 6, "fourth": null, "fourth_percent": 0}, "nominal_atomic_percent": {"La": 2.02, "O": 66.33, "Te": 23.91, "Ti": 7.74}, "method": "One cell of this glass, which learned potentials quenched from the melt and DFT then relaxed. One cell's values scatter about the glass's. Springs kept the hot anions from pairing. So fast a quench leaves more disorder than a real glass has, and the composition may really crystallise or unmix. VASP then calculated the cells in r²SCAN+rVV10 at one k-point, without spin. A cell counts as relaxed if no force is over 0.15 eV/Å. A learned potential proposes how the ions follow a strain or a field, and directions in which it slides are pinned. That can leave one cell's modulus a fifth too high. The moduli are Voigt's averages, an upper bound. Neighbours are counted within 1.32 times the cation's usual distance to its three nearest anions, and their means are over the cations. The mean bond length averages each kind of bond's median. The formation energy is from the elements' crystals and molecules, whose runs had their own cutoff and k-meshes, with no correction. The electrons' responses are plain r²SCAN's. The spectrum is of independent electrons on a finer mesh, with the empty bands raised by HSE06's shift. Tauc's line is fitted where α is 30,000 to 200,000 per cm, and no gap is given where it ends well below the cells' lowest transitions. The index is at 633 nm, from ε∞ in a finite field, with that spectrum's dispersion.", "check_against_measurements": {"summary": "Against measurements on dense films and bulk glasses of oxides and oxynitrides, this method's mean error, and its root-mean-square error in a change, were: density 1% low and 5% (45 cases); Young's modulus 18% low and 21% (29 cases); index 1% high and 3% (34 cases); dielectric constant κ 3% low and 37% (76 cases); Tauc gap 13% low and 23% (31 cases, and 1 with no value). Over amorphous materials of all sorts, they were 1% high and 2% for 50 bond lengths, and 1% high and 13% for 53 coordination numbers. No formation energy or thermal conductivity was compared.", "properties": {"density": {"bar": "met", "least_change_taken_as_resolved": "12%"}, "Young's modulus": {"bar": "missed, with an error in a change of 21% (23% among films), against a bar of 11% and 64% for predicting no change", "least_change_taken_as_resolved": "26%"}, "refractive index": {"bar": "missed, with an error in a change of 4.1% among films, against a bar of 3.5% and 19% for predicting no change", "least_change_taken_as_resolved": "7%"}, "dielectric constant κ": {"bar": "missed, with an error in a change of 37% (45% among films), against a bar of 15% and 90% for predicting no change", "least_change_taken_as_resolved": "57%"}, "Tauc gap": {"bar": "missed, with an error in a change of 23%, against a bar of 9% and 39% for predicting no change", "least_change_taken_as_resolved": "26%"}, "mean bond length": {"bar": "missed, with an error in a change of 2.7% among films, against a bar of 2% and 22% for predicting no change", "least_change_taken_as_resolved": "4%"}, "mean coordination number": {"bar": "missed, with an error in a change of 13% (15% among films), against a bar of 10% and 69% for predicting no change", "least_change_taken_as_resolved": "17%"}}}, "atoms_in_the_cell": {"La": 2, "O": 67, "Te": 24, "Ti": 8}, "density_g_per_cm3": 5.279, "youngs_modulus_gpa": 61.788, "mean_coordination": 4.559, "mean_bond_length_angstrom": 2.002, "formation_energy_ev_per_atom": -1.78, "static_dielectric_constant": 21.714, "refractive_index": 2.214, "tauc_gap_ev": 3.678, "bulk_modulus_gpa": 43.761, "shear_modulus_gpa": 24.428, "electronic_dielectric_constant": 4.621, "hse06_gap_between_levels_at_gamma_ev": 3.731, "failures": [], "structure_from_the_learned_potential": {"cubic_cell_side_angstrom": 11.364, "positions_angstrom": {"La": [[9.335, 10.07, 4.253], [0.924, 0.828, 3.579]], "O": [[8.82, 1.243, 0.492], [4.827, 9.89, 9.359], [9.828, 1.053, 3.659], [7.67, 11.238, 5.578], [6.134, 2.924, 7.383], [9.282, 8.134, 2.904], [8.069, 8.63, 5.847], [11.307, 6.983, 10.061], [3.222, 1.012, 7.727], [5.657, 8.402, 7.148], [2.274, 0.359, 1.544], [8.289, 2.508, 5.513], [5.393, 9.824, 1.796], [0.556, 7.121, 4.406], [4.041, 7.386, 8.709], [10.162, 9.163, 0.304], [11.158, 8.798, 6.228], [11.293, 10.295, 2.546], [6.511, 0.74, 9.742], [7.913, 5.328, 2.627], [3.285, 9.608, 6.735], [3.923, 7.78, 4.757], [8.611, 4.642, 7.232], [2.34, 5.456, 9.712], [0.246, 2.452, 1.846], [9.62, 6.456, 5.33], [3.469, 4.952, 4.276], [7.446, 2.217, 2.972], [7.266, 9.862, 10.941], [10.544, 9.494, 8.989], [1.043, 4.836, 3.183], [7.908, 10.552, 2.348], [6.612, 6.028, 0.642], [2.351, 2.657, 11.216], [5.585, 9.842, 4.886], [5.651, 0.084, 7.234], [9.39, 3.699, 1.206], [0.618, 4.586, 0.36], [7.526, 9.821, 8.291], [6.11, 7.636, 3.089], [5.294, 4.886, 9.33], [3.363, 8.275, 2.117], [4.541, 5.873, 6.742], [0.011, 0.767, 8.463], [6.266, 5.209, 4.635], [3.234, 3.894, 7.658], [6.812, 3.334, 0.498], [3.202, 10.335, 3.906], [11.193, 2.896, 4.727], [11.16, 0.422, 0.03], [3.205, 0.213, 10.222], [10.045, 2.981, 8.895], [5.053, 7.918, 11.153], [8.402, 1.094, 7.972], [2.281, 7.925, 11.031], [0.543, 7.154, 1.796], [5.569, 1.856, 4.97], [4.631, 2.243, 9.59], [9.411, 6.442, 0.72], [1.057, 2.722, 6.928], [2.681, 5.694, 1.241], [2.106, 7.113, 6.84], [9.147, 7.058, 8.032], [1.485, 11.27, 5.776], [2.434, 2.473, 4.46], [8.483, 4.97, 10.029], [10.335, 11.075, 6.463]], "Te": [[4.794, 4.369, 5.479], [3.442, 11.16, 5.645], [10.468, 2.41, 0.262], [9.79, 8.112, 10.059], [10.107, 1.709, 7.304], [1.852, 3.796, 1.578], [0.423, 10.338, 7.473], [2.052, 6.656, 2.99], [9.153, 2.811, 3.868], [10.03, 6.501, 2.537], [5.732, 8.23, 9.179], [8.15, 11.113, 9.518], [2.217, 2.469, 8.428], [6.051, 5.807, 2.588], [7.093, 1.606, 1.252], [8.119, 6.687, 6.418], [1.405, 3.847, 5.175], [6.264, 3.202, 9.238], [9.79, 4.911, 8.645], [0.25, 6.958, 6.258], [0.404, 10.169, 0.741], [7.19, 9.131, 1.379], [3.482, 1.227, 0.392], [3.676, 9.045, 0.393]], "Ti": [[4.651, 9.06, 3.574], [3.791, 5.506, 8.544], [8.105, 5.004, 0.533], [6.782, 9.886, 6.396], [1.453, 6.29, 11.021], [6.729, 1.522, 6.12], [4.78, 0.329, 8.837], [3.841, 7.82, 6.53]]}}, "structure_relaxed_by_dft": {"cubic_cell_side_angstrom": 11.468, "positions_angstrom": {"La": [[9.375, 10.173, 4.269], [0.901, 0.857, 3.567]], "O": [[8.858, 1.309, 0.485], [4.855, 9.997, 9.399], [9.905, 1.07, 3.676], [7.708, 11.313, 5.643], [6.192, 2.92, 7.456], [9.427, 8.199, 2.988], [8.177, 8.721, 5.972], [11.387, 7.062, 10.146], [3.279, 1.038, 7.794], [5.694, 8.497, 7.232], [2.29, 0.422, 1.548], [8.365, 2.485, 5.566], [5.445, 9.895, 1.814], [0.638, 7.071, 4.507], [4.068, 7.459, 8.792], [10.247, 9.29, 0.228], [11.347, 8.85, 6.265], [11.366, 10.405, 2.553], [6.556, 0.773, 9.786], [7.948, 5.361, 2.675], [3.313, 9.691, 6.743], [3.981, 7.822, 4.789], [8.632, 4.729, 7.405], [2.343, 5.546, 9.764], [0.266, 2.513, 1.823], [9.742, 6.52, 5.469], [3.428, 4.993, 4.435], [7.529, 2.227, 3.008], [7.242, 10.074, 11.084], [10.694, 9.564, 9.011], [1.081, 4.867, 3.163], [7.96, 10.625, 2.377], [6.74, 6.104, 0.663], [2.374, 2.686, 11.298], [5.696, 9.852, 4.93], [5.704, 0.066, 7.305], [9.48, 3.71, 1.279], [0.625, 4.652, 0.316], [7.577, 9.916, 8.409], [6.171, 7.697, 3.072], [5.307, 4.922, 9.382], [3.427, 8.305, 2.142], [4.592, 5.953, 6.819], [11.441, 0.723, 8.494], [6.236, 5.395, 4.663], [3.266, 3.951, 7.71], [6.89, 3.405, 0.542], [3.299, 10.381, 3.932], [11.279, 2.904, 4.751], [11.204, 0.457, 0.111], [3.297, 0.24, 10.357], [10.118, 2.967, 8.933], [5.065, 8.026, 11.234], [8.496, 1.044, 8.029], [2.294, 7.977, 11.178], [0.523, 7.226, 1.887], [5.626, 1.802, 5.019], [4.671, 2.288, 9.628], [9.538, 6.48, 0.815], [1.124, 2.709, 6.955], [2.643, 5.753, 1.228], [2.179, 7.175, 6.91], [9.302, 7.141, 8.145], [1.523, 11.353, 5.747], [2.409, 2.483, 4.45], [8.662, 4.952, 10.197], [10.443, 11.145, 6.465]], "Te": [[4.84, 4.486, 5.552], [3.456, 11.228, 5.649], [10.525, 2.447, 0.292], [9.901, 8.214, 10.07], [10.183, 1.67, 7.368], [1.849, 3.843, 1.519], [0.413, 10.424, 7.483], [2.052, 6.666, 3.002], [9.222, 2.813, 3.929], [10.154, 6.564, 2.613], [5.725, 8.33, 9.262], [8.172, 11.222, 9.625], [2.27, 2.505, 8.456], [6.117, 5.868, 2.6], [7.152, 1.687, 1.271], [8.257, 6.784, 6.548], [1.394, 3.841, 5.197], [6.287, 3.243, 9.294], [9.891, 4.883, 8.76], [0.328, 7.017, 6.349], [0.345, 10.287, 0.746], [7.232, 9.256, 1.358], [3.507, 1.275, 0.411], [3.686, 9.102, 0.444]], "Ti": [[4.752, 9.101, 3.619], [3.808, 5.576, 8.612], [8.215, 5.069, 0.586], [6.855, 9.966, 6.492], [1.45, 6.358, 11.085], [6.775, 1.511, 6.183], [4.818, 0.345, 8.907], [3.893, 7.913, 6.554]]}}, "run_times": ["melt and quench on the learned potential PET-MAD-S 1.6 (with VASP's single points, to correct its pressure), 6 runs (98 to 101 atoms): 4,037 to 9,836 s each on 4 vCPUs (AMD EPYC, Intel Xeon).", "r²SCAN+rVV10 relaxation in VASP, 6 runs (98 to 101 atoms): 628 to 3,332 s each on 16 vCPUs (AMD EPYC, Intel Xeon).", "r²SCAN response to a field in VASP, 4 runs (98 to 101 atoms): 2,303 to 4,048 s each on 16 vCPUs (AMD EPYC).", "r²SCAN+rVV10 force constants in VASP, 4 runs (98 to 101 atoms): 679 to 1,067 s each on 16 vCPUs (AMD EPYC, Intel Xeon).", "r²SCAN+rVV10 elastic constants in VASP, 6 runs (98 to 101 atoms): 880 to 2,236 s each on 16 vCPUs (AMD EPYC, Intel Xeon).", "HSE06 levels in VASP, 4 runs (98 to 101 atoms): 191 to 399 s each on 16 vCPUs (AMD EPYC, Intel Xeon).", "r²SCAN optical spectrum in VASP, 4 runs (98 to 101 atoms): 759 to 2,117 s each on 16 vCPUs (AMD EPYC)."]}